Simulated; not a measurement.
{"material": "amorphous SiO₂/largely crystalline HfO₂ with an oxide layer of 75% Rb and 25% Y", "family": "dipole layers between amorphous silica and largely crystalline hafnia", "design": {"dopant": "Rb", "codopant": "Y", "share": 25}, "added_cations_1e14_per_cm2": {"Rb": 5.44, "Y": 1.81}, "method": "Learned potentials made this structure. NEP89 quenched the two films, and PET-MAD relaxed them, and then, with every mass set to 25 u, melted the middle of the stack at 5000 K, held it at 3200 K for 4.5 ps, cooled it to 1400 K in 9 ps and then to 100 K, and relaxed it. r²SCAN at 500 eV (PAW, Γ point, dipole correction) then relaxed it for up to 12 steps, towards 0.12 eV/Å. Atoms tagged 0 stayed where the potentials put them, and those tagged 2 moved as one body. The undoped stacks' and crystalline oxides' values were calculated beforehand in the DFT code, with the same PAW files. A threshold shift is the vacuum step of a blank, which is the same stack with a layer of HfO₂, less this stack's.", "check_against_measurements": "This method missed its check: for six elements, differences between mean shifts were 0.32 V off, where 0.25 was allowed and predicting no change gives 0.44. That supports a large change's direction, and not its size. The other quantities are unchecked. No measured shift was compared for Rb. Measured with Y alone, in other stacks: −0.14 V for 0.1 nm of its oxide, and −0.22 V for 0.7 nm (Zheng et al., IEEE Transactions on Electron Devices, 2022).", "limits": "There is no silicon channel, gate metal or fixed charge, and the layer was put at the interface by hand. The potentials have no explicit long-range electrostatics. PET-MAD's energies favour large dipoles more than r²SCAN's do, so it probably exaggerates differences between layers. The slab's free faces can set its gap. The melt's height is fixed by an assumed volume for each oxide, which the added thickness mostly repeats.", "note": "This is one small glass. Its step scatters from glass to glass by 0.6 to 1.2 V, depending on the layer, so only the mean of many is a prediction. A state's shares are as the DFT code divides it among the atoms, and another division would give other shares.", "zero_of_the_shifts": "The blank only adds HfO₂ to HfO₂, which should shift nothing, yet its vacuum step lies 0.26 ± 0.05 V from that of the stack with no layer, for an unknown cause. So the zero of these shifts is unsure by about that much, and those from the blank were mostly more negative than the measured ones.", "threshold_shift_of_all_cells_V": {"mean": -1.668, "standard_error": 0.107, "cells": 122, "mean_from_the_stack_with_no_layer": -1.406}, "r2SCAN": {"vacuum_step_hafnia_less_silica_eV": 0.101, "slab_gap_eV": 3.821, "highest_filled_state_shares": {"O": 0.95, "Si": 0.0, "Hf": 0.05, "Rb": 0.0, "Y": 0.0}, "lowest_empty_state_shares": {"O": 0.6, "Si": 0.17, "Hf": 0.01, "Rb": 0.2, "Y": 0.02}, "threshold_shift_V": -0.875, "largest_force_left_eV_per_angstrom": 0.311, "dopants": {"Rb": {"effective_coordination_number": 5.25, "oxygen_bond_angstrom": 2.949, "share_of_its_oxygens_on_Si": 0.72, "share_of_its_oxygens_on_Hf": 0.48}, "Y": {"effective_coordination_number": 5.28, "oxygen_bond_angstrom": 2.281, "share_of_its_oxygens_on_Si": 0.0, "share_of_its_oxygens_on_Hf": 1.0}}, "Si_O_Si_bridges": 43, "oxygens_on_one_Si": 11, "O_O_bonds": 0}, "structure_from_the_learned_potentials": {"cell_angstrom": [10.5, 10.5, 29.0], "elements": "O O O O O O Si O O O O Si O Si O O O O O O Si Si O O O Si O O Si Si O O Si O O O Si Si O O O Si O Si O Si O O O O O Si Si Si O O Si Si O Si O Si O Si O O O Si O O O Si O O O Hf O O O Hf Hf Hf O O O Hf Hf O O O O O O O O O O O Hf O O Hf O Hf O Hf O O Hf Hf O O Hf O O Hf Hf Hf O O O O O Hf Hf Hf O O O O O O Hf O O O Hf Hf O O Hf Hf O O O Rb Rb O O Rb Y Rb O Rb O Rb Y O", "tags": "10001101011011010100010001101011110100110100101110011000110110110010001012112222121121221212222111111221211221212112211222212111121221121112221211111111111111", "positions_angstrom": [[9.587, 4.786, 18.422], [0.661, 9.747, 8.02], [6.392, 0.08, 5.755], [7.056, 6.276, 7.645], [9.329, 1.234, 11.671], [6.56, 4.444, 9.502], [3.548, 4.322, 8.266], [1.174, 0.916, 12.936], [1.014, 5.761, 5.397], [2.347, 8.528, 10.038], [1.042, 8.21, 12.542], [2.032, 4.522, 5.696], [0.066, 7.312, 10.278], [5.635, 8.123, 8.624], [0.21, 8.219, 5.902], [8.656, 2.315, 9.406], [8.786, 9.761, 6.744], [3.65, 5.27, 9.546], [6.623, 9.384, 8.169], [3.448, 2.837, 8.914], [7.683, 5.137, 8.576], [1.462, 7.602, 11.071], [4.848, 4.446, 7.297], [6.923, 8.059, 5.819], [3.56, 4.6, 5.044], [10.323, 6.024, 9.328], [4.346, 6.478, 11.856], [0.083, 6.417, 7.808], [1.699, 9.828, 9.275], [8.781, 2.547, 7.769], [6.061, 8.358, 12.697], [2.396, 3.94, 11.65], [0.519, 1.006, 11.524], [1.01, 2.173, 10.464], [0.452, 0.403, 5.641], [4.091, 1.556, 20.303], [10.4, 6.648, 6.198], [6.131, 1.59, 6.322], [9.95, 3.768, 11.568], [6.837, 5.867, 11.771], [1.228, 3.154, 5.247], [0.983, 3.737, 10.884], [7.602, 1.926, 6.881], [0.953, 1.858, 6.208], [0.722, 4.712, 9.612], [5.069, 4.354, 5.69], [8.744, 5.78, 9.596], [4.439, 7.758, 7.772], [4.874, 4.071, 11.521], [2.431, 1.623, 6.817], [10.278, 2.245, 7.262], [0.813, 7.454, 14.021], [8.856, 2.66, 11.022], [3.51, 1.493, 8.009], [5.62, 2.829, 5.37], [5.017, 1.381, 7.476], [5.782, 7.177, 11.709], [6.395, 4.434, 11.138], [8.871, 6.285, 5.712], [3.467, 5.206, 11.197], [0.708, 10.263, 10.49], [7.275, 6.494, 6.053], [6.008, 7.772, 10.134], [0.558, 5.598, 18.57], [2.263, 4.556, 7.308], [8.531, 4.134, 7.637], [7.394, 3.173, 11.59], [10.399, 9.663, 6.574], [6.222, 5.468, 5.298], [3.064, 0.186, 8.819], [5.824, 6.96, 18.284], [7.186, 9.444, 6.634], [1.993, 6.403, 14.35], [4.077, 10.328, 23.944], [2.325, 9.796, 18.289], [9.329, 8.338, 19.795], [9.313, 2.682, 21.942], [7.573, 7.888, 23.898], [7.579, 10.331, 23.946], [5.824, 3.929, 23.526], [5.85, 2.995, 19.742], [7.576, 1.271, 22.421], [7.606, 6.129, 16.328], [9.568, 9.751, 18.244], [4.074, 2.635, 23.893], [2.606, 7.272, 16.168], [4.079, 6.516, 22.42], [9.326, 0.152, 22.132], [2.018, 4.769, 18.453], [4.073, 5.079, 23.952], [0.565, 6.412, 17.073], [2.319, 2.675, 21.941], [0.579, 5.075, 23.956], [9.321, 7.929, 21.941], [5.828, 0.152, 22.129], [2.325, 1.789, 18.305], [5.864, 4.454, 18.173], [7.617, 4.093, 19.896], [0.645, 0.398, 18.762], [7.568, 1.613, 20.246], [5.679, 1.683, 18.207], [5.828, 9.181, 23.518], [5.822, 2.679, 21.938], [4.096, 5.597, 18.483], [7.574, 5.08, 23.956], [9.385, 3.072, 19.826], [4.054, 4.064, 19.893], [0.569, 2.633, 23.897], [9.323, 3.93, 23.531], [5.834, 8.25, 19.853], [5.828, 5.4, 22.136], [4.054, 8.487, 15.676], [7.576, 6.519, 22.426], [4.105, 6.807, 20.296], [0.974, 8.522, 15.262], [2.33, 9.178, 23.519], [0.58, 6.513, 22.424], [9.205, 7.309, 16.167], [0.582, 6.767, 19.81], [2.335, 7.924, 21.934], [7.568, 2.637, 23.899], [4.083, 7.886, 23.892], [9.327, 5.403, 22.144], [2.403, 8.296, 19.811], [4.076, 1.266, 22.419], [2.253, 3.113, 19.858], [9.563, 1.824, 18.222], [7.565, 9.34, 19.992], [0.636, 9.342, 20.173], [0.584, 7.884, 23.891], [5.7, 9.585, 18.059], [2.327, 5.397, 22.134], [9.327, 9.182, 23.524], [4.121, 9.411, 20.094], [8.818, 7.299, 18.197], [0.577, 10.324, 23.95], [7.57, 5.651, 18.53], [4.063, 0.41, 18.673], [0.551, 4.091, 20.272], [2.324, 0.149, 22.13], [0.575, 1.265, 22.423], [2.325, 3.929, 23.526], [0.59, 1.566, 20.352], [5.828, 7.928, 21.934], [8.038, 8.876, 15.884], [10.036, 0.34, 15.079], [3.457, 9.606, 13.326], [2.885, 7.293, 18.179], [2.097, 6.201, 11.33], [8.695, 8.582, 11.998], [7.632, 0.394, 18.452], [5.815, 4.324, 15.154], [7.517, 6.773, 20.292], [1.257, 3.99, 15.246], [3.85, 5.689, 16.444], [5.537, 1.188, 10.526], [6.032, 8.083, 16.382], [9.808, 6.879, 14.198]]}, "structure_after_r2SCAN": {"cell_angstrom": [10.5, 10.5, 29.0], "elements": "O O O O O O Si O O O O Si O Si O O O O O O Si Si O O O Si O O Si Si O O Si O O O Si Si O O O Si O Si O Si O O O O O Si Si Si O O Si Si O Si O Si O Si O O O Si O O O Si O O O Hf O O O Hf Hf Hf O O O Hf Hf O O O O O O O O O O O Hf O O Hf O Hf O Hf O O Hf Hf O O Hf O O Hf Hf Hf O O O O O Hf Hf Hf O O O O O O Hf O O O Hf Hf O O Hf Hf O O O Rb Rb O O Rb Y Rb O Rb O Rb Y O", "tags": "10001101011011010100010001101011110100110100101110011000110110110010001012112222121121221212222111111221211221212112211222212111121221121112221211111111111111", "positions_angstrom": [[10.239, 5.794, 18.266], [0.661, 9.747, 8.02], [6.392, 0.08, 5.755], [7.056, 6.276, 7.645], [9.38, 1.221, 11.613], [6.571, 4.435, 9.495], [3.548, 4.322, 8.266], [1.319, 1.074, 12.768], [1.014, 5.761, 5.397], [2.387, 8.454, 9.877], [1.344, 8.386, 12.421], [2.032, 4.522, 5.696], [0.103, 7.317, 10.319], [5.675, 8.053, 8.586], [0.21, 8.219, 5.902], [8.636, 2.285, 9.388], [8.786, 9.761, 6.744], [3.658, 5.295, 9.518], [6.623, 9.384, 8.169], [3.448, 2.837, 8.914], [7.683, 5.137, 8.576], [1.565, 7.6, 11.013], [4.848, 4.446, 7.297], [6.923, 8.059, 5.819], [3.56, 4.6, 5.044], [10.323, 6.06, 9.342], [4.409, 6.493, 11.774], [0.083, 6.417, 7.808], [1.733, 9.798, 9.235], [8.781, 2.547, 7.769], [6.199, 8.344, 12.626], [2.413, 3.923, 11.571], [0.573, 1.044, 11.408], [0.963, 2.203, 10.3], [0.452, 0.403, 5.641], [4.786, 2.624, 20.066], [10.4, 6.648, 6.198], [6.131, 1.59, 6.322], [9.967, 3.763, 11.532], [6.88, 5.807, 11.778], [1.228, 3.154, 5.247], [0.997, 3.738, 10.827], [7.602, 1.926, 6.881], [0.953, 1.858, 6.208], [0.72, 4.748, 9.591], [5.069, 4.354, 5.69], [8.742, 5.81, 9.58], [4.491, 7.723, 7.702], [4.872, 4.072, 11.494], [2.431, 1.623, 6.817], [10.278, 2.245, 7.262], [1.316, 7.794, 13.97], [8.881, 2.652, 11.003], [3.51, 1.493, 8.009], [5.62, 2.829, 5.37], [5.017, 1.381, 7.476], [5.865, 7.143, 11.674], [6.398, 4.385, 11.131], [8.871, 6.285, 5.712], [3.51, 5.197, 11.173], [0.782, 10.248, 10.46], [7.275, 6.494, 6.053], [6.08, 7.718, 10.082], [1.28, 6.516, 18.59], [2.263, 4.556, 7.308], [8.531, 4.134, 7.637], [7.408, 3.128, 11.565], [10.399, 9.663, 6.574], [6.222, 5.468, 5.298], [3.064, 0.186, 8.819], [6.548, 7.987, 18.155], [7.186, 9.444, 6.634], [2.654, 7.008, 14.392], [4.795, 11.436, 23.738], [3.001, 10.847, 18.085], [10.012, 9.379, 19.586], [10.032, 3.789, 21.736], [8.292, 8.996, 23.692], [8.298, 11.438, 23.74], [6.543, 5.037, 23.32], [6.546, 4.024, 19.562], [8.294, 2.378, 22.215], [8.267, 6.853, 16.278], [10.261, 10.791, 17.979], [4.793, 3.743, 23.687], [3.199, 8.17, 16.067], [4.798, 7.623, 22.214], [10.045, 1.259, 21.926], [2.831, 5.79, 18.251], [4.792, 6.186, 23.746], [1.268, 7.345, 17.068], [3.038, 3.783, 21.735], [1.298, 6.182, 23.75], [10.04, 9.037, 21.734], [6.547, 1.26, 21.923], [3.033, 2.845, 18.066], [6.532, 5.466, 18.053], [8.298, 5.142, 19.78], [1.326, 1.451, 18.562], [8.297, 2.678, 20.018], [6.382, 2.718, 17.992], [6.547, 10.288, 23.312], [6.54, 3.786, 21.732], [4.824, 6.671, 18.394], [8.293, 6.187, 23.75], [10.056, 4.115, 19.616], [4.78, 5.136, 19.798], [1.288, 3.74, 23.69], [10.042, 5.037, 23.324], [6.552, 9.336, 19.65], [6.546, 6.507, 21.93], [4.487, 9.532, 15.475], [8.295, 7.626, 22.22], [4.827, 7.903, 20.108], [1.295, 9.064, 15.024], [3.048, 10.285, 23.313], [1.298, 7.62, 22.217], [9.831, 8.07, 16.036], [1.286, 7.817, 19.722], [3.054, 9.032, 21.728], [8.287, 3.744, 23.693], [4.802, 8.993, 23.686], [10.046, 6.51, 21.938], [3.085, 9.379, 19.626], [4.794, 2.374, 22.212], [3.02, 4.141, 19.637], [10.254, 2.888, 17.993], [8.275, 10.427, 19.775], [1.305, 10.434, 19.963], [1.303, 8.991, 23.684], [6.374, 10.59, 17.808], [3.046, 6.505, 21.927], [10.046, 10.289, 23.318], [4.821, 10.488, 19.88], [9.47, 8.33, 17.998], [1.296, 11.432, 23.743], [8.245, 6.659, 18.392], [4.768, 1.431, 18.437], [1.289, 5.244, 19.917], [3.043, 1.257, 21.924], [1.294, 2.372, 22.217], [3.044, 5.036, 23.32], [1.299, 2.694, 20.123], [6.547, 9.035, 21.728], [8.55, 9.466, 15.426], [10.437, 1.008, 14.99], [3.665, 10.109, 12.987], [3.552, 8.321, 18.038], [2.14, 6.19, 11.366], [8.887, 8.632, 12.407], [8.305, 1.434, 18.234], [6.46, 5.024, 15.258], [8.259, 7.884, 20.114], [1.372, 4.772, 15.727], [4.831, 6.972, 16.306], [6.142, 0.672, 10.346], [6.466, 8.853, 16.131], [10.429, 7.02, 14.275]]}, "run_times": ["melt and quench of 2 cells with the learned potential PET-MAD, 64 runs (158 atoms): 3,027 to 5,849 s each on 4 vCPUs (AMD EPYC).", "r²SCAN relaxation, 123 runs (158 atoms): 144 to 1,060 s each on 16 vCPUs (AMD EPYC, Intel Xeon).", "HSE06 single point, 4 runs (158 atoms): 428 to 952 s each on 16 vCPUs (AMD EPYC, Intel Xeon)."]}